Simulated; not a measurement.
{"property": "binding of a point defect to a dislocation", "host": "AlAs", "host_structure": "zinc-blende", "dislocation": "90° Shockley partial", "burgers_vector": "1/6⟨112⟩, 2.32 Å long", "line": "⟨110⟩", "glide_plane": "{111}", "core": "As core", "form": "glide set, with the double-period reconstruction", "defect": "Se in place of As", "series": ["Substitutes for As, and its vacancy, at the 90° Shockley partial (As core; double period) in AlAs, by defect", "Se in place of As at the dislocations of AlAs, by dislocation"], "definition": "The defect's energy in the perfect crystal less that at its best place found at the core, each over the same cell without it, so that a positive value means attraction. The defect is defined by the atoms added and removed, and may take any shape. The main value has the Fermi level at the middle of each method's own gap, and on each side the charge that HSE06 makes stable there, among those found. The cores' own bands keep their filling.", "cell": "A periodic cell of 576 atoms, 16.1 Å long along the line, has two straight dislocations of opposite sign, joined by a ribbon of intrinsic stacking fault. Each lies 20 Å from the nearest other, and the cell was strained to cancel its mean stress, except along the line. The two cores are chemically unlike, and can carry opposite charges, which shifts each one's electrostatic potential. One dislocation takes the defect.", "method": "Plane-wave PAW DFT in our DFT code, at 0 K, with no vibrations or spin–orbit coupling. Every run has a cutoff of 330 eV (the middle of its fade, and below the program's default for many elements), with our DFT code's larger frozen core for As, and Gaussian smearing of 0.01 eV. r²SCAN relaxed the structures, at its own lattice. The values in HSE06 and a dielectric-dependent r²SCAN hybrid (12.1% exact exchange, which is 1/ε∞ in r²SCAN) are single points on those. Each supercell's energy follows our DFT code's search for lower electronic states, magnetic ones included. The reference is a perfect supercell of 576 atoms with the same length along the line. Forces are under 0.02 eV/Å, at the k-point (¼, ¼, ¼). Charged cells have Kumagai and Oba's correction, with r²SCAN's static permittivity (a mean of 10.3), and the two cells are aligned by the potential at the atoms farthest from the cores. A charge counts only where our own test finds its carriers bound to the defect, and not spread through the cell or along a core. A carrier that only a hybrid's own relaxation would trap is missed.", "search": "At the core the learned potential PET-MAD made 64 relaxations, from unlike sites and from random leaps. At each charge of the main search another learned potential relaxed 44 starts. DFT relaxed 51 structures: the lowest of those and some sites picked for their strain or bonding, and at other charges its own lowest and some with a bond opened, and some for their likeness to the crystal's best, and some in or beside the form in which the clean core traps a pair of carriers, and some from forms that were found for like defects or in other cells. The perfect crystal was searched likewise, with 5 in DFT.", "known_errors": "This kind of calculation missed its small check against measurements. In Si, r²SCAN binds neutral O 44% and neutral B 90% more strongly than measured, and neutral Au 53% more weakly, though measurements average over sites. A weaker check of sites, mostly against images of nitride alloys, passed with 9 of 10: in eight cases in GaN, AlN and diamond (four from one experiment) r²SCAN puts the solute on the observed side of the core, as its size alone would, and in GaN it picks the dislocation that gathers more Al, but not the one that gathers more Mg. Binding energies in other hosts, and the charge levels, are unchecked. In 15 repeats, a cell with 1.8 times the atoms changed r²SCAN's binding by 0.025 eV (3%) on average, and by up to 0.08 eV (20%) for a charged dopant in GaAs. In 5, a longer line changed it by 0.016 eV (1%) on average. In 29 random cases, two searches from different seeds, one twice as wide and neither with exchanges of atoms, gave main values within 0.05 eV in 25. For a vacancy and an interstitial in SiC they differed by 0.6 and 0.7 eV (19 and 66%). In 6 cases the energy at some charge differed by over 0.1 eV, so the other charges and the levels are less sure. On 67 bindings in 14 semiconductors, r²SCAN in VASP differed by 0.024 eV (2%) on average, and at most by 0.18 eV (43%), for Cu in InP. That leaves out five in which VASP ended in another spin state, and those in which it gave no value. In 58 tests of r²SCAN, PBEsol and RPBE on small cells, these settings gave forces within 0.5% of those at 600 eV with the default cores.", "doubts": ["A charged defect's binding here includes the electrostatic potential of a charged line, which depends on the distance to the other core, and in a real crystal on its screening.", "Some of these results are doubtful; see the notes after them."], "charge": {"at_the_core": -1, "in_the_perfect_crystal": 1}, "binding_energy_eV": {"r²SCAN": 0.93, "HSE06": 0.68, "dielectric-dependent r²SCAN hybrid": 0.87}, "by_charge": {"+1": {"r²SCAN at the core": "4 Al at 2.46–2.53 Å, 0.0 μB", "r²SCAN in the perfect crystal": "4 Al at 2.56 Å, 0.0 μB", "binding_eV": {"r²SCAN": -0.14, "HSE06": -0.13}}, "0": {"r²SCAN at the core": "4 Al at 2.49–2.53 Å, 1.0 μB, and metastable, as freeing carriers to a band gains 0.05 eV", "r²SCAN in the perfect crystal": "leaves electrons in a band"}, "−1": {"r²SCAN at the core": "3 Al at 2.42–2.49 Å, 0.0 μB", "r²SCAN in the perfect crystal": "3 Al at 2.47 Å, 0.0 μB, and metastable, as freeing carriers to a band gains 0.50 eV"}, "−2": {"r²SCAN at the core": "3 Al at 2.41–2.45 Å, 1.0 μB", "r²SCAN in the perfect crystal": "not calculated"}, "−3": {"r²SCAN at the core": "3 Al at 2.42–2.46 Å, 0.0 μB", "r²SCAN in the perfect crystal": "not calculated"}}, "charge_levels": {"about": "Transitions between the charges that count, in eV above the perfect crystal's valence edge, so with no shallow, hydrogen-like ones. HSE06 has only the charges that r²SCAN makes stable, or nearly so, in or near its gap, at the core or in the crystal. The core's are given only within the window in which the clean core stays neutral, as judged by the clean array's bands and by opening a bond to trap two carriers. Here it's narrowed by a deeper trap, which separate runs found by relaxing a guest's charged form without the guest.", "r²SCAN": {"crystal's_gap": 1.81, "in_the_perfect_crystal": "none found", "window": [0.78, 0.96], "at_the_core": {"−1/−3": 0.93}, "binding_eV_with_the_Fermi_level_at_the_window's_ends": [0.68]}, "HSE06": {"crystal's_gap": 2.09, "in_the_perfect_crystal": "none found", "window": [0.77, 1.23], "at_the_core": {"−1/−3": 1.19}, "binding_eV_with_the_Fermi_level_at_the_window's_ends": [0.13, 1.13]}}, "by_place": {"about": "r²SCAN's binding at each unlike place that it relaxed, with the charge +1 there and in the perfect crystal. It leaves out 6 where the defect didn't hold that charge or the other dislocation changed, which may be lower.", "columns": ["x from the core's middle (Å)", "y", "the clean site's volume (% over the crystal's)", "nearest atoms", "binding (eV)"], "rows": [[-9.1, 9.6, 0.1, "4 Al at 2.55–2.56 Å", -0.02, "between the dislocations"], [-2.1, -3.7, -6.1, "4 Al at 2.46–2.53 Å", -0.14], [3.9, 3.0, 2.8, "4 Al at 2.58–2.62 Å", -0.29], [3.8, 3.0, 3.4, "4 Al at 2.54–2.63 Å", -0.32], [-2.8, -0.3, -2.5, "4 Al at 2.51–2.61 Å", -0.34], [0.4, 3.0, 6.3, "4 Al at 2.57–2.71 Å", -0.38]]}, "structures_in_r²SCAN": {"about": "Of the main states. Atoms are given in Å from the guest, with z along the line, and at the core y normal to {111}. The crystal's nearest neighbours are 2.46 Å apart. A Löwdin charge depends on its basis, and suits only a comparison of the two places.", "clean_core": {"period_ang": 8.03, "in_8.03_ang_of_line": {"rings_of_3_4_5_or_7_atoms": {"5": 4, "7": 8}, "atoms_without_their_four_usual_neighbours": {"As bonded to 3 Al and 1 As": 4}}, "shortest_and_longest_bonds_ang": {"Al–As": [2.39, 2.56], "As–As": [2.51, 2.51]}, "least_and_greatest_bond_angle_deg": [94, 133]}, "at_the_core": {"ang_from_the_core's_middle": 0.6, "side": "level with its middle", "clean_site's_Voronoi_volume_percent_over_the_crystal's": 2.0, "clean_site's_neighbours": {"Al": 3, "As": 1}, "electron's_potential_energy_at_the_clean_site_over_the_far_atoms'_eV": -1.09, "nearest_atoms": "3 Al at 2.42–2.49 Å", "ang_off_its_site": 0.77, "host_atoms_that_moved_over_0.3_bonds": 4, "Lowdin_charge_e": -0.21, "moment_added_to_the_cell_muB": 0.0, "charge_correction_eV": 0.07, "atoms": ["Se 0.00 0.00 0.00", "Al -1.05 0.94 -1.96", "Al -0.24 -2.42 -0.03", "Al -1.01 0.88 2.09", "As 2.68 0.08 1.84", "As -3.33 0.08 1.85", "As -0.38 3.28 1.96", "As 0.81 -3.20 2.02", "As 0.10 0.06 -3.89", "As 0.93 -3.20 -2.02", "As -0.47 3.36 -2.02", "As -3.35 0.12 -2.12", "Al 3.91 0.86 -0.12", "As -2.52 -3.22 -0.10", "Al 3.09 -2.30 1.93"]}, "in_the_perfect_crystal": {"nearest_atoms": "4 Al at 2.56 Å", "ang_off_its_site": 0.0, "host_atoms_that_moved_over_0.3_bonds": 0, "Lowdin_charge_e": -0.15, "moment_added_to_the_cell_muB": 0.0, "charge_correction_eV": 0.08, "atoms": ["Se 0.00 0.00 0.00", "Al 2.41 0.85 0.00", "Al -1.20 0.85 2.09", "Al -1.21 0.85 -2.09", "Al 0.00 -2.56 0.00", "As -1.15 3.29 -2.00", "As -3.48 -0.01 2.00", "As -1.15 3.29 2.00", "As -3.48 -0.01 -2.00", "As 3.47 -0.01 2.02", "As 3.47 -0.01 -2.02", "As 1.16 -3.27 -2.02", "As 2.31 3.29 0.00", "As -2.33 -3.27 0.00", "As 1.17 -3.27 2.02", "As 0.01 -0.01 -4.02", "As 0.01 -0.01 4.02"]}}, "notes_on_the_results": {"doubts": ["Atoms over two bonds from the defect moved by up to 1.2 Å, so the core has shifted or been rebuilt, and the value holds for one defect in each 16 Å of line."]}, "run_times": ["r²SCAN relaxation of the host alone in the dipole's cell, with a search for lower electronic states, in our DFT code (576 atoms): 30 s on one H100.", "a search of a defect's sites and shapes, with the learned potential PET-MAD, 2 runs (576 atoms): 167 to 232 s each on 16 vCPUs (AMD EPYC).", "r²SCAN relaxation of the defect in the dipole's cell, with a search for lower electronic states, in our DFT code, 51 runs (576 atoms): 31 to 271 s each on one H100.", "relaxations with a learned potential, and not DFT, 8 runs (576 atoms): 2 to 20 s each on one shared H100.", "r²SCAN relaxation of the host after the guest has left, in the dipole's cell, with a search for lower electronic states, in our DFT code, 6 runs (576 atoms): 48 to 363 s each on one H100.", "HSE06 single point of the defect in the dipole's cell, with a search for lower electronic states, in our DFT code, 3 runs (576 atoms): 57 to 70 s each on one H100.", "HSE06 single point of the host alone in the dipole's cell, with a search for lower electronic states, in our DFT code (576 atoms): 49 s on one H100.", "r²SCAN relaxation of carriers that the clean core traps, in the dipole's cell, with a search for lower electronic states, in our DFT code, 2 runs (576 atoms): 32 to 213 s each on one H100.", "HSE06 single point of carriers that the clean core traps, in the dipole's cell, with a search for lower electronic states, in our DFT code (576 atoms): 50 s on one H100.", "dielectric-dependent r²SCAN hybrid single point of the defect in the dipole's cell, with a search for lower electronic states, in our DFT code (576 atoms): 76 s on one H100.", "dielectric-dependent r²SCAN hybrid single point of the host alone in the dipole's cell, with a search for lower electronic states, in our DFT code (576 atoms): 77 s on one H100.", "r²SCAN relaxation of the host alone in the perfect supercell, with a search for lower electronic states, in our DFT code (576 atoms): 24 s on one H100.", "r²SCAN relaxation of the defect in the perfect supercell, with a search for lower electronic states, in our DFT code, 5 runs (576 atoms): 31 to 80 s each on one H100.", "HSE06 single point of the defect in the perfect supercell, with a search for lower electronic states, in our DFT code, 2 runs (576 atoms): 56 to 58 s each on one H100.", "HSE06 single point of the host alone in the perfect supercell, with a search for lower electronic states, in our DFT code (576 atoms): 50 s on one H100.", "dielectric-dependent r²SCAN hybrid single point of the defect in the perfect supercell, with a search for lower electronic states, in our DFT code (576 atoms): 74 s on one H100.", "dielectric-dependent r²SCAN hybrid single point of the host alone in the perfect supercell, with a search for lower electronic states, in our DFT code (576 atoms): 72 s on one H100."]}